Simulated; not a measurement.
{"title": "Cl* → Cl(g), at a surface As adatom on InAs(111)B-2×2", "sort": "desorption of a radical", "process": "epitaxy on InAs from the vapour, or its doping, pretreatment or contamination", "equation": "Cl* → Cl(g)", "surface": "InAs(111)B-2×2: one As trimer and one rest atom in each 2×2 unit. It is clean but for the reacting site. The site is two atoms of one trimer (As and As), of which the first bears Cl and the second nothing. The step takes place at the first of those two atoms. In the equation, * marks a group on the surface.", "series": [{"series": "desorption of a radical, as the reaction changes (crystal: InAs; face: (111)B-2×2; cover of the other sites: none; other atom's group: nothing; at a surface As adatom)", "what_changes": "the reaction", "here": "Cl* → Cl(g)"}, {"series": "desorption of a radical, as the crystal changes (reaction: Cl* → Cl(g); face: (111)B-2×2; cover of the other sites: none; other atom's group: nothing; at a surface As adatom)", "what_changes": "the crystal", "here": "InAs"}, {"series": "desorption of a radical, as the face changes (reaction: Cl* → Cl(g); crystal: InAs; cover of the other sites: none; other atom's group: nothing)", "what_changes": "the face", "here": "(111)B-2×2, at a surface As adatom"}], "method": {"slab": "The slab has 6 atomic layers, and was built at the bulk's r²SCAN+rVV10 lattice constants. Its lowest two layers are held, as is the underside's ending of H on three dangling bonds in four and AsH₃ on the fourth. The top's reconstruction and cover were chosen, and weren't tested against others. For this record DFT relaxed all but the 45 held atoms of the slab's 103 (In₃₆As₄₈H₁₈Cl), in a periodic cell of 14.90 by 14.90 Å at 60° (1.92 nm²) that is 27.5 Å high.", "dft": "Plane-wave PAW DFT in our DFT code, with a cutoff of 510 eV (around which the plane waves fade out), a 2×2 mesh of k-points shifted from Γ by 0.5 and 0.5 of a step, Gaussian smearing of 0.02 eV and a dipole correction. Each gas is one molecule in a box, at the same cutoff. Structures were converged on r²SCAN+rVV10's own forces, to 0.03 eV/Å unless a doubt says otherwise, by our optimiser, in which a learned potential only chooses the next point. Each energy is then a single point with a search for lower electronic states, magnetic ones included. The values in HSE06-D3(BJ), rev-vdW-DF2, RPBE and ωB97M-V are such single points on r²SCAN+rVV10's structures, and not those methods' own minima or saddles. RPBE has no dispersion term, so can put a state that dispersion binds, as it does a large adsorbed molecule, far too high.", "search": "Where a state's sites or forms were searched, that was done with the potential PET-MAD (PET-MAD-S 1.6, learned from r²SCAN without spin), with D3(BJ) added. DFT relaxed the lowest few, and its lowest is given, passing over any that were seen to have split or swapped atoms. A lower form may exist."}, "known_errors": ["Too few measurements were found to check this sort of step. Against the measured barrier to methyl's desorption from GaAs(001), whose face and coverage needn't be ours, r²SCAN+rVV10 was 0.37 eV too low (19% of its size). On the same structures the error was 0.26 eV (13%) in HSE06-D3(BJ), 0.36 eV (18%) in rev-vdW-DF2, 0.74 eV (38%) in RPBE.", "On our structures, mostly of non-metals, VASP's single points repeated 133 of r²SCAN+rVV10's barriers to 0.008 eV on average (1% of their mean size), and 159 reaction energies to 0.012 eV (1%). A finer k-mesh moved such values by under 0.01 eV on average (under 1%), and by 0.17 eV at most.", "Energies are electronic ones, extrapolated to no smearing, with no zero-point, thermal or entropy terms and no spin–orbit coupling. They hold for this slab and coverage, and the slab's size wasn't varied for this case."], "values": [{"quantity": "desorption energy", "definition": "The energy that it takes to break the As–Cl bond and carry the radical to the gas, with the surface relaxed before and after. No path between the two was calculated.", "eV": {"r²SCAN+rVV10": 1.62, "HSE06-D3(BJ)": 1.55, "rev-vdW-DF2": 1.69, "RPBE": 1.44}, "agreement": "The slab's 3 methods with dispersion agree on the sign, and span 0.14 eV, or 9% of r²SCAN+rVV10's value. RPBE, without dispersion, has the same sign as r²SCAN+rVV10."}], "states": {"about": "All of these are r²SCAN+rVV10's, unless a key names another method. An atom's number is its place in the cell, and a bonded neighbour is any atom within about 1.3 times the sum of the covalent radii, which at a saddle can be a mere contact. Bader's charges are left out where their basins were doubtful, and on a slab with covalent bonds between like atoms, where their signs can mislead. Löwdin's are on another scale, and are too positive by the electrons that their orbitals miss, as their mean shows. Atoms' moments are Hirshfeld's. A slab's gap and edges are those of the whole thin slab at its k-points, surface states and underside included, so they aren't the material's own. Those points omit Γ, so they can overstate even the slab's gap, and serve only to compare states. The dipole is the whole cell's, and is positive where its positive end is on top.", "each": [{"state": "the surface before", "formula": "In₃₆As₄₈H₁₈Cl", "forms_relaxed_by_dft": 2, "bonded_neighbours_Å": {"As97": "Cl103 2.24, As98 2.47, As99 2.47, As4 2.96", "Cl103": "As97 2.24"}, "loewdin_charges_e": {"As97": 0.35, "Cl103": -0.25, "mean of all atoms": 0.03}, "moments_muB": {"cell": 1.0, "As4": 0.48}, "gap_eV": {"r²SCAN+rVV10": 0.71, "HSE06-D3(BJ)": 1.06}, "band_edges_from_the_vacuum_eV": {"r²SCAN+rVV10": {"highest_filled": -5.6, "lowest_empty": -4.89}, "HSE06-D3(BJ)": {"highest_filled": -5.78, "lowest_empty": -4.72}}, "dipole_e_Å": -1.85, "positions_Å": "As4 8.68 2.13 16.86; As97 9.45 3.51 19.37; As98 11.61 4.71 19.23; As99 9.45 5.98 19.22; Cl103 9.37 3.38 21.60"}, {"state": "the surface after", "formula": "In₃₆As₄₈H₁₈", "forms_relaxed_by_dft": 2, "bonded_neighbours_Å": {"As97": "As4 2.45, As98 2.49, As99 2.50"}, "loewdin_charges_e": {"As97": 0.08, "mean of all atoms": 0.03}, "gap_eV": {"r²SCAN+rVV10": 1.37, "HSE06-D3(BJ)": 1.68}, "band_edges_from_the_vacuum_eV": {"r²SCAN+rVV10": {"highest_filled": -5.44, "lowest_empty": -4.07}, "HSE06-D3(BJ)": {"highest_filled": -5.61, "lowest_empty": -3.93}}, "dipole_e_Å": -1.62, "positions_Å": "As4 8.76 2.26 16.89; As97 9.21 3.05 19.16; As98 11.37 4.30 19.16; As99 9.21 5.55 19.16"}, {"state": "Cl in the gas", "formula": "Cl", "bonded_neighbours_Å": {"Cl1": "none"}, "loewdin_charges_e": {"Cl1": 0.01, "mean of all atoms": 0.01}, "moments_muB": {"molecule": 1.0, "Cl1": 1.0}}]}, "run_times": ["relaxations with the learned potential PET-MAD and D3(BJ), 2 runs (102 to 103 atoms): 26 to 53 s each on 8 vCPUs (AMD EPYC).", "r²SCAN+rVV10 relaxation in our DFT code, with the learned potential PET-MAD choosing the steps, 2 runs (103 atoms): 862 to 1,082 s each on 32 vCPUs (Intel Xeon).", "r²SCAN+rVV10 single point in our DFT code, with a search for lower electronic states, 2 runs (103 atoms): 126 s each on 32 vCPUs (AMD EPYC).", "rev-vdW-DF2 single point in our DFT code, with a search for lower electronic states (103 atoms): 140 s on 32 vCPUs (Intel Xeon).", "RPBE single point in our DFT code, with a search for lower electronic states (103 atoms): 98 s on 32 vCPUs (AMD EPYC).", "HSE06-D3(BJ) single point in our DFT code, with a search for lower electronic states, 2 runs (102 to 103 atoms): 38 to 41 s each on one H100.", "r²SCAN+rVV10 relaxation in our DFT code, with the learned potential PET-MAD choosing the steps, 2 runs (102 atoms): 111 to 193 s each on 16 vCPUs (AMD EPYC, Intel Xeon).", "r²SCAN+rVV10 single point in our DFT code, with a search for lower electronic states, 2 runs (102 atoms): 343 to 450 s each on 16 vCPUs (AMD EPYC 9755, Intel Xeon).", "rev-vdW-DF2 single point in our DFT code, with a search for lower electronic states (102 atoms): 430 s on 16 vCPUs (Intel Xeon).", "RPBE single point in our DFT code, with a search for lower electronic states (102 atoms): 261 s on 16 vCPUs (AMD EPYC 9755).", "ωB97M-V single point in our DFT code, with a search for lower electronic states (102 atoms): 134 s on one H100.", "r²SCAN+rVV10 relaxation of a molecule in our DFT code, with the learned potential PET-MAD choosing the steps (1 atoms): 79 s on 8 vCPUs (AMD EPYC).", "r²SCAN+rVV10 single point of a molecule in our DFT code, with a search for lower electronic states (1 atoms): 112 s on 8 vCPUs (AMD EPYC).", "rev-vdW-DF2 single point of a molecule in our DFT code, with a search for lower electronic states (1 atoms): 89 s on 8 vCPUs (AMD EPYC).", "RPBE single point of a molecule in our DFT code, with a search for lower electronic states (1 atoms): 29 s on 8 vCPUs (AMD EPYC).", "HSE06-D3(BJ) single point of a molecule in our DFT code, with a search for lower electronic states (1 atoms): 28 s on 8 vCPUs (AMD EPYC).", "ωB97M-V single point of a molecule in our DFT code, with a search for lower electronic states (1 atoms): 81 s on 8 vCPUs (AMD EPYC)."]}